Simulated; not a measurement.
{"subject": "Diffusion of one Ga adatom on Mg(0001)", "series": ["Adatoms on Mg(0001), in which the adatom changes", "Ga adatoms on metals' close-packed faces, in which the substrate's metal changes"], "substrate": "The cell has Mg₆₄ and one adatom, in 12.71 × 12.71 Å at 60°, and is 23.2 Å high. It was cut from the hcp crystal (a = 3.177 Å in r²SCAN+rVV10, and r²SCAN+rVV10's c/a of 1.618), with close-packed rows along x, and its lowest 32 atoms are held. The clean slab was relaxed in each semilocal method, also from one random shake, which found nothing lower by over 0.02 eV. No other reconstruction was tried, whatever the real face does.", "method": {"r²SCAN+rVV10": "Plane-wave PAW in the DFT code, with a cutoff of 450 eV (the middle of a smooth one), 3 × 3 k-points centred on Γ, Gaussian smearing of 0.15 eV extrapolated to zero, and a dipole correction. Sites and saddles were run without spin, unless a test of each found a lower magnetic state. Each site and saddle is converged to 0.03 eV/Å on DFT's own forces, and each saddle's DFT curvature along its path is negative or nearly zero, unless a doubt says otherwise. Forces had an SCF tolerance of 1e-6 eV an atom, which is looser than the default. Each energy had the default, and the program's search for lower electronic states.", "PBEsol": "Converged in the same way at its own lattice constant (-0.0%), with a cutoff of 420 eV. Its points began at r²SCAN+rVV10's, and it had no search of its own for other sites or paths.", "RPBE": "Converged in the same way at its own lattice constant (+1.7%), with a cutoff of 420 eV. Its points began at r²SCAN+rVV10's, and it had no search of its own for other sites or paths.", "search": "The learned potential PET-MAD-S v1.6.0, corrected to this case's 26 r²SCAN+rVV10 points, proposed the structures. From 6 unlike places it found 2 sites and traced 1 path between sites, and 4 exchanges with one surface atom, of which DFT followed the lowest if it came within about 0.6 eV of the hops. Every energy here is DFT's, but which sites a saddle joins, and the stability of each point in other directions, rest on that corrected potential.", "left_out": "The energies have no zero-point or thermal part, and no spin–orbit coupling. The cell is neutral, and the surface has no defects but those named."}, "known_errors": ["Against 87 measured barriers on flat faces, mostly of metals, r²SCAN+rVV10's median error is 26% (0.08 eV), more often too high than too low, which misses our mark of 20%. Between cases that share an adatom or a substrate and differ by over 0.1 eV, it has the right order in 169 of 186 pairs, with a mean error of 47% of the mean difference. The measurements have errors too, and those of different laboratories sometimes differ severalfold. On the 67 that all three have, the median errors are 25% in r²SCAN+rVV10, 26% in PBEsol and 19% in RPBE.", "Against 26 measured adsorption energies of metal atoms, nearly all on metals, r²SCAN+rVV10's median error is 26% (0.53 eV; always guessing the measured median gives 15%), and it binds too strongly in 21. That misses our mark of 10%.", "A harder search from other starts, begun on another potential, was made for 24 random cases of this sort. It changed none of 31 barriers by over 0.03 eV, and 2 more had a value in only one of the searches. Rearranged structures are only met by chance, and it met one over 0.1 eV below the usual search's lowest in 1 of those cases. In one its lowest site was 1.6 eV (20%) higher.", "In 15 random cases on flat metals, two more layers with a finer k-mesh and more vacuum changed barriers by a mean of 0.01 eV (2% of their mean size) and at most 0.03 eV, and adsorption energies by a mean of 0.04 eV (1% or less of their mean size) and at most 0.14 eV. In 1 case the larger cell gave no barrier. In one more the two cells' lowest sites were unlike structures, 2.8 eV apart.", "In 11 random cases on flat metals, a wider cell changed barriers by a mean of 0.01 eV (3% of their mean size) and at most 0.07 eV, and adsorption energies by a mean of 0.04 eV (1% of their mean size) and at most 0.11 eV. In one more the two cells' lowest sites were unlike structures, 1.1 eV apart."], "meanings": "An adsorption energy is from the clean slab and the free atom, and is negative where the atom binds. A barrier for hopping is the highest saddle on the lowest route that was found from the adatom's lowest site to a copy of it, less that site's energy. A structure counts as rearranged, and not as a site, if an atom of the slab has left its place, or if the adatom lies over 2 Å below where it would touch the slab from above (by covalent radii). In an exchange the adatom takes a surface atom's place, and that atom becomes the adatom. Its barrier also counts from the lowest site.", "energies_eV": {"barrier for hopping, in the easiest direction": {"r²SCAN+rVV10": 0.023, "PBEsol": 0.006, "RPBE": 0.007}, "barrier for exchange with a surface atom": {"r²SCAN+rVV10": 0.526, "PBEsol": 0.46, "RPBE": 0.543}, "adsorption energy": {"r²SCAN+rVV10": -2.079, "PBEsol": -2.208, "RPBE": -1.72}}, "agreement_between_methods": ["The barrier for hopping spans 0.017 eV among these 3 methods, or 142% of their mean size.", "The adsorption energy spans 0.488 eV among these 3 methods, or 24% of their mean size.", "Of the easiest hop and exchange, the easiest hop is lower in r²SCAN+rVV10, PBEsol and RPBE.", "They agree on the sign of each energy that more than one of them gives."], "rates_per_second": {"about": "At 25, 100, 250 and 400 °C, for crossing one copy of that saddle from the site that its barrier counts from, by transition-state theory with no tunnelling or recrossing. Every method takes r²SCAN+rVV10's prefactors, which treat the adatom alone, on a held slab, as a quantum harmonic oscillator. The prefactors haven't been checked against measurements, and an error of 0.1 eV in a barrier changes a rate 49-fold at 25 °C and 5.6-fold at 400 °C.", "hopping, in the easiest direction": {"prefactor": "1.4e12, 1.4e12, 1.3e12, 1.3e12 (from vibrations of 1.5, 1.5 and 2.6 THz at the site, and 1.7 and 2.6 THz across the saddle)", "note": "The barrier is under 3 kT from 25 °C in r²SCAN+rVV10, PBEsol and RPBE. The motion is then no longer by separate hops, and the rate is only a scale.", "r²SCAN+rVV10": "5.5e11, 6.6e11, 8.1e11, 9.1e11", "PBEsol": "1.1e12, 1.1e12, 1.2e12, 1.2e12", "RPBE": "1.0e12, 1.1e12, 1.2e12, 1.2e12", "fastest_over_slowest": "1.9, 1.7, 1.5, 1.3"}, "exchange with a surface atom": {"prefactor": "1.4e12, 1.4e12, 1.3e12, 1.3e12 (assumed to be that for hopping in the easiest direction, so these rates may be tenfold off or more)", "r²SCAN+rVV10": "1.7e3, 1.1e5, 1.2e7, 1.6e8", "PBEsol": "2.3e4, 8.3e5, 5.0e7, 4.9e8", "RPBE": "9.0e2, 6.3e4, 7.9e6, 1.2e8", "fastest_over_slowest": "25, 13, 6.3, 4.2"}}, "routes_in_r²SCAN+rVV10": {"barrier for hopping, in the easiest direction": "Routes of this height span the whole plane. On the corrected potential one of them has 2 moves, of 1.8 and 1.8 Å, and advances by (-3.2, 0.0) Å.", "barrier for exchange with a surface atom": "On the corrected potential the Mg atom that is pushed out ends 2.5 Å from where the adatom was."}, "sites_and_saddles_in_r²SCAN+rVV10": {"lowest site": {"place": "an fcc hollow (above no atom of the second layer)", "nearest_neighbours_A": "2 Mg at 2.88, 1 Mg at 2.89", "height_over_the_clean_slab's_outermost_atom_A": 2.12, "most_displaced_atom_of_the_slab": "Mg, by 0.09 Å", "adatom's_Hirshfeld_moment_muB": 0.0, "change_in_the_work_function_eV": 0.1, "atoms_around_the_adatom_A": "Ga 0.00 0.00 0.00; Mg 1.60 0.94 -2.20; Mg -0.01 -1.86 -2.20; Mg -1.62 0.93 -2.20; Mg 3.14 -1.81 -2.07; Mg -0.01 3.64 -2.07; Mg -3.16 -1.82 -2.07"}, "saddle of the hop": {"energy_over_the_lowest_site_eV": 0.023, "place": "0.3 Å from an hcp hollow (above an atom of the second layer)", "nearest_neighbours_A": "1 Mg at 2.84, 1 Mg at 2.85, 1 Mg at 2.98", "height_over_the_clean_slab's_outermost_atom_A": 2.14, "most_displaced_atom_of_the_slab": "Mg, by 0.12 Å", "adatom's_Hirshfeld_moment_muB": 0.0, "change_in_the_work_function_eV": 0.11, "adatom's_rough_share_of_the_motion_along_the_path": 0.84, "atoms_around_the_adatom_A": "Ga 0.00 0.00 0.00; Mg -1.36 -1.09 -2.24; Mg 0.27 1.74 -2.24; Mg 1.82 -1.05 -2.11; Mg -2.86 1.65 -2.07; Mg 0.25 -3.78 -2.11; Mg 3.41 1.68 -2.11"}, "saddle of the exchange": {"energy_over_the_lowest_site_eV": 0.526, "nearest_neighbours_A": "2 Mg at 2.53, 1 Mg at 2.81, 1 Mg at 2.86", "height_over_the_clean_slab's_outermost_atom_A": 1.21, "most_displaced_atom_of_the_slab": "Mg, by 1.53 Å, with its neighbours 1 Ga at 2.53, 1 Mg at 2.80, 1 Mg at 3.08, 1 Mg at 3.15 Å", "adatom's_Hirshfeld_moment_muB": 0.0, "change_in_the_work_function_eV": -0.1, "adatom's_rough_share_of_the_motion_along_the_path": 0.42, "atoms_around_the_adatom_A": "Ga 0.00 0.00 0.00; Mg 1.04 1.72 -1.54; Mg -1.16 -2.25 -0.01; Mg -2.20 1.29 -1.19; Mg 2.27 -1.34 -1.12; Mg 0.81 -0.45 -3.79"}, "end of the exchange": {"nearest_neighbours_A": "1 Mg at 2.61, 1 Mg at 2.72, 2 Mg at 2.88, 2 Mg at 2.89, 1 Mg at 3.11, 1 Mg at 3.12", "height_over_the_clean_slab's_outermost_atom_A": -0.59, "most_displaced_atom_of_the_slab": "Mg, by 1.93 Å, with its neighbours 1 Ga at 2.61, 1 Mg at 3.01, 1 Mg at 3.02 Å", "place": "in the place of the atom that it pushed out", "adatom's_Hirshfeld_moment_muB": 0.0, "change_in_the_work_function_eV": -0.25, "atoms_around_the_adatom_A": "Ga 0.00 0.00 0.00; Mg -1.15 -0.66 2.24; Mg 1.38 0.80 -2.20; Mg -0.31 -1.99 -2.06; Mg -1.88 0.73 -2.06; Mg 2.84 -0.16 0.50; Mg 1.28 2.55 0.50; Mg 1.16 -2.82 0.60; Mg -1.86 2.42 0.60; Mg -2.00 -2.99 0.53; Mg -3.60 -0.23 0.53; Mg 2.87 -2.00 -2.06; Mg -0.30 3.49 -2.06"}}, "clean_surface": {"work_function_eV": {"r²SCAN+rVV10": 3.96, "PBEsol": 3.86, "RPBE": 3.73}}, "free_atom": {"moment_muB": {"r²SCAN+rVV10": 1.0, "PBEsol": 1.0, "RPBE": 1.0}}, "run_times": ["r²SCAN+rVV10 relaxation of a bulk metal in the DFT code (2 atoms): 15 s on 8 vCPUs (AMD EPYC).", "r²SCAN+rVV10 relaxation of a clean slab (64 atoms): 142 s on 16 vCPUs (AMD EPYC).", "search for sites and paths on the learned potential PET-MAD-S v1.6.0 (65 atoms): 84 s on 8 vCPUs (Intel Xeon).", "r²SCAN+rVV10 single points that steer the search in the DFT code, 5 runs (65 atoms): 10 to 19 s each on one H100.", "search for sites and paths on the learned potential PET-MAD-S v1.6.0, corrected to the DFT points so far, 4 runs (65 atoms): 173 to 246 s each on 8 vCPUs (AMD EPYC, Intel Xeon).", "r²SCAN+rVV10 points that settle a minimum, and its search for lower states, in the DFT code, 4 runs (65 atoms): 28 to 33 s each on one H100.", "r²SCAN+rVV10 points that settle a saddle, and its search for lower states, in the DFT code, 2 runs (65 atoms): 32 to 54 s each on one H100.", "r²SCAN+rVV10 single point of a clean slab, with the search for lower states, in the DFT code (64 atoms): 157 s on 16 vCPUs (AMD EPYC).", "r²SCAN+rVV10 states of a free atom in the DFT code (1 atoms): 423 s on 8 vCPUs (Intel Xeon).", "r²SCAN+rVV10 single points for the adatom's vibrations in the DFT code, 2 runs (65 atoms): 16 to 18 s each on one H100.", "PBEsol relaxation of a bulk metal in the DFT code (2 atoms): 7 s on 8 vCPUs (AMD EPYC).", "PBEsol relaxation of a clean slab, 2 runs (64 atoms): 26 to 138 s each on 16 vCPUs (AMD EPYC, Intel Xeon).", "PBEsol single point of a clean slab, with the search for lower states, in the DFT code (64 atoms): 162 s on 16 vCPUs (Intel Xeon).", "PBEsol states of a free atom in the DFT code (1 atoms): 41 s on 8 vCPUs (AMD EPYC).", "PBEsol points that settle a minimum, and its search for lower states, in the DFT code, 2 runs (65 atoms): 24 to 28 s each on one H100.", "PBEsol points that settle a saddle, and its search for lower states, in the DFT code, 2 runs (65 atoms): 25 to 30 s each on one H100.", "RPBE relaxation of a bulk metal in the DFT code (2 atoms): 7 s on 8 vCPUs (AMD EPYC).", "RPBE relaxation of a clean slab, 2 runs (64 atoms): 17 to 274 s each on 16 vCPUs (AMD EPYC, Intel Xeon).", "RPBE single point of a clean slab, with the search for lower states, in the DFT code (64 atoms): 136 s on 16 vCPUs (AMD EPYC).", "RPBE states of a free atom in the DFT code (1 atoms): 42 s on 8 vCPUs (AMD EPYC).", "RPBE points that settle a minimum, and its search for lower states, in the DFT code, 2 runs (65 atoms): 22 to 24 s each on one H100.", "RPBE points that settle a saddle, and its search for lower states, in the DFT code, 2 runs (65 atoms): 29 to 44 s each on one H100."]}